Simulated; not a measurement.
{"formula": "HfRuPdGa", "space_group": "I-4m2", "property": "optical response and colour of a metal", "method": {"name": "r²SCAN", "program": "dft", "known_error": "In our tests on 21 metals, its reflectance near 633 nm missed the measured one by 4 percentage points in the median, but by 19 to 28 in copper, TiN and AuAl₂, and in an earlier test by 38 in VN."}, "notes": ["The spectrum is that of independent particles, without local fields or spin–orbit coupling. The free electrons' damping isn't calculated, but taken as 0.1 eV. The transitions between bands are smeared by 0.1 eV, and their lifetimes, which would smooth peaks and dips, are left out.", "A reflectance is a flat surface's at normal incidence, and the colour is that of its mirror reflection in daylight. They and ε are means over polarisations. The film is free-standing and has that mean ε, and the sunlight is AM1.5G. The sphere is far smaller than the wavelength, and a value for a range is a mean over photon energy. The dip is the lowest clear local minimum from 390 to 750 nm, and its place is only rough.", "The lowest plasmon is taken as the first energy at which ε₁ rises through zero with an ε₂ under 2, or under 5 if that zero is sharp. The strongest peak of energy loss can lie far higher. Over 8 eV ε₁ often grazes zero, so the plasmon can be many eV wide, and another zero could have counted. Its energy hasn't been tested against measurement."], "caution": "Some of these results are doubtful; see the notes after them.", "structure": {"cell": {"a": 4.225, "c": 6.983}, "sites": [["Hf", "2a", 0, 0, 0], ["Ru", "2c", 0, 0.5, 0.25], ["Pd", "2d", 0, 0.5, 0.75], ["Ga", "2b", 0, 0, 0.5]], "relaxed_in": "r²SCAN", "starting_structure": "a calculated one from the Alexandria database"}, "values": {"unscreened_plasma_energy_of_free_electrons_eV": 4.8, "least_unscreened_plasma_energy_over_polarisations_eV": 1.77, "polarisation_of_plasmon_and_onset": "along c", "lowest_plasmon_eV": 15.69, "interband_onset_eV": null, "reflectance_percent": {"450 nm": 46, "550 nm": 48, "633 nm": 49, "650 nm": 51}, "permittivity_at_633_nm": {"ε1": 5.5, "ε2": 19}, "dip_in_reflectance": {"wavelength_nm": 470, "reflectance_percent": 45}, "interband_ε2": {"0.5 eV": 25, "0.75 eV": 17, "1 eV": 15, "1.25 eV": 18, "1.5 eV": 19, "2 eV": 18, "3 eV": 18, "5 eV": 14}, "colour_CIELAB": {"L*": 75, "a*": -1, "b*": 2, "C*": 2}, "sunlight_absorbed_by_an_opaque_piece_percent": 45, "daylight_through_a_10_nm_film_percent": 23, "width_of_hyperbolic_range_eV": 0.26, "absorption_of_a_small_sphere_in_water_um2_per_um3": {"400 to 700 nm": 13, "700 to 1350 nm": 4.4}, "mean_interband_ε2_from_800_to_2500_nm": 18}, "ground_state": {"method": "r²SCAN", "program": "dft", "energy_above_hull_meV_per_atom": 68, "magnetic_order": "none"}, "notes_on_the_results": {"notes": ["The free electrons' plasma energy is 4.80 eV (1.8 across c and 7.9 along c). The plasmon is given for light polarised along c, where the crystal conducts best. That polarisation's ε₁ first rises through zero at 2.00 eV, but with an ε₂ of 9.6 that is too damped to count as a plasmon. The lowest zero that is sharp, or has little loss, is the plasmon at 15.69 eV.", "Up to 8 eV, the mean ε₂ of the transitions between bands has local peaks of 21 at 1.8 eV and 15 at 5.2 eV. For light polarised along c, the ε₂ of the transitions between bands is already over 1 at 0.3 eV, the lowest energy that is looked at, so no onset is given. A clear window, in which it stays under 1 just above the plasmon, is looked for only where the plasmon lies under 5 eV.", "At 633 nm, by axis, ε is 8.7 + 23i across c and −0.90 + 9.6i along c. Depending on the polarisation, it reflects 52% across c and 44% along c, a contrast of 8 points.", "Between 0.5 and 5 eV, a small sphere of it in water absorbs with its most prominent peak at 3.54 eV, where its cross-section for each volume is 30 μm² per μm³ and ε is −1.7 + 8.3i for the polarisation that absorbs most. The sphere's plasmon needs ε₁ near −3.5 and a small ε₂.", "From 0.89 eV to 1.15 eV the crystal is hyperbolic: ε₁ is negative for one polarisation and positive for another, and in both larger in size than ε₂. The loss matters least at 1.00 eV, where ε is 22 + 20i across c and −44 + 12i along c. Its lower end is set by the positive ε₁, and just beyond it ε is 20 + 20i across c. Its upper end is set by the positive ε₁, and just beyond it ε is 22 + 22i across c.", "Its free electrons move almost only along one direction. Such a metal often opens a gap by a Peierls distortion, which needs a larger cell or less symmetry than the relaxation allows."]}, "run_times": {"this_property": ["r²SCAN single point with independent-particle optics (4 atoms, 10×10×10 k-mesh, 73 bands, k·p interpolation between the k-points): 30 s on 4 vCPUs (AMD EPYC)."]}}